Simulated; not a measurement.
{"formula": "YAgP2S6", "space_group": "P-31c", "property": "electronic permittivity and Born charges", "method": {"name": "HSE06 perturbation theory, with the ions held, on the structure from r²SCAN+rVV10", "program": "dft", "known_error": "In our tests of HSE06 on 19 crystals without moments, the electronic permittivity was typically 2% from the measured one, and at worst 35% too low."}, "notes": ["The indices and the reflectance, at normal incidence, hold well below the gap and above the vibrations, and the polarisability is by Clausius and Mossotti's relation. A single permittivity is a mean over directions, and the single index and the reflectance follow from the mean electronic permittivity. The principal indices are listed lowest first, and the birefringence is their spread.", "Tensors have x along a and y in the plane of a and b, and a Born tensor is that of the atom at its site's listed position, with a row for each direction of the field.", "The structure's stability wasn't tested in HSE06.", "The remaining notes are on the crystal's structure and ground state.", "r²SCAN+rVV10 puts Cu's and Ag's filled d levels too high, so such a compound's gap is typically 0.6 to 1.1 eV too narrow, and can close."], "caution": "Some of these results are doubtful; see the notes after them.", "values": {"electronic_permittivity": 5.22, "refractive_index": 2.28, "principal_refractive_indices": [2.035, 2.399, 2.399], "birefringence": 0.363, "reflectance_below_the_gap": 0.153, "electronic_polarisability_Å3_per_formula_unit": 31.3, "electronic_permittivity_tensor": [[5.75, 0, 0], [0, 5.75, 0], [0, 0, 4.14]], "born_charges_e": [{"site": "Ag", "mean": 1.22, "tensor": [[1.4, 0, 0], [0, 1.4, 0], [0, 0, 0.86]]}, {"site": "Y", "mean": 3.34, "tensor": [[4.03, 0, 0], [0, 4.03, 0], [0, 0, 1.97]]}, {"site": "P", "mean": 2.23, "tensor": [[2.98, -0.15, 0], [0.15, 2.98, 0], [0, 0, 0.72]]}, {"site": "S", "mean": -1.5, "tensor": [[-1.3, -0.35, -0.09], [-0.25, -2.5, 0.22], [-0.09, -0.01, -0.71]]}]}, "structure": {"cell": {"a": 6.312, "c": 13.005}, "sites": [["Ag", "2c", "1/3", "2/3", 0.25], ["Y", "2a", 0, 0, 0.25], ["P", "4f", "1/3", "2/3", 0.664], ["S", "12i", 0.0289, 0.3555, 0.6193]], "relaxed_in": "r²SCAN+rVV10", "starting_structure": "a guess, made by putting other elements into another crystal's structure, and relaxing or resizing it with learned potentials"}, "ground_state": {"method": "r²SCAN+rVV10", "program": "dft", "energy_above_hull_meV_per_atom": 3, "magnetic_order": "none"}, "notes_on_the_results": {"notes": ["Those differ slightly, which adds to the error of any difference between the runs, and can by itself fail a check.", "The field's k-mesh was a little too coarse. So HSE06's response is corrected by two thirds of the change that r²SCAN shows from that mesh to a converged one, since HSE06's electronic permittivity changed by about that share in our tests. Uncorrected, the mean electronic permittivity is 5.11."]}, "run_times": {"this_property": ["HSE06 single point (20 atoms, 12 k-points): 11 s on 16 vCPUs (AMD EPYC).", "HSE06 DFPT permittivity and Born charges with their ground state (20 atoms, 12 k-points): 12 min on 32 vCPUs (Intel Xeon).", "r²SCAN DFPT permittivity and Born charges with their ground state (20 atoms, 12 k-points): 43 s on 16 vCPUs (AMD EPYC).", "r²SCAN DFPT permittivity and Born charges with their ground state (20 atoms, 48 k-points, further k-points of its own for the field's response): 25 s on 16 vCPUs (AMD EPYC).", "Together these used 6.5 vCPU-hours."]}}